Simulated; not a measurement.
{"formula": "Ta6Mo5Zn", "space_group": "Immm", "property": "Bader charges", "method": {"name": "r²SCAN, with Bader's analysis of the density", "program": "our DFT code", "known_error": "In our tests on over 100 crystals, our DFT code's and VASP's mean charges of an element differed by 0.01 e in the median, and by about 0.3 e at most, in perchlorates, where our DFT code's match a calculation with all the electrons."}, "notes": ["Sites are numbered by element in the order of the structure's list, and are given only where an element's atoms differ by 0.05 e or more.", "A Bader charge is not an oxidation state: in a salt it's usually smaller, and in an alloy it also counts how the atoms share the space.", "Our own script averages the atoms' charges, and gives any maximum of the density on a bond between two like atoms of a non-metal or metalloid to those atoms.", "Electrons between the atoms, as in an electride, count as an atom's unless the density has a maximum there.", "The values leave out spin–orbit coupling."], "values": {"mean_charges_e": {"Ta": 0.6, "Mo": -0.62, "Zn": -0.5}, "charges_of_unlike_sites_e": {"Mo1": -0.71, "Mo2": -0.53, "Mo3": -0.66}, "mean_basin_volumes_Å3": {"Ta": 15.7, "Mo": 18.0, "Zn": 14.8}}, "structure": {"cell": {"a": 4.516, "b": 6.444, "c": 13.664}, "sites": [["Ta", "4g", 0, 0.2416, 0], ["Ta", "8l", 0, 0.2527, 0.3319], ["Mo", "2b", 0, 0.5, 0.5], ["Mo", "4i", 0, 0, 0.1676], ["Mo", "4j", 0.5, 0, 0.3391], ["Zn", "2c", 0.5, 0.5, 0]], "relaxed_in": "r²SCAN", "starting_structure": "a calculated one from the Alexandria database"}, "ground_state": {"method": "r²SCAN", "program": "our DFT code", "energy_above_hull_meV_per_atom": 44, "magnetic_order": "none"}, "run_times": {"this_property": ["Our DFT code, r²SCAN single point with Bader charges (12 atoms, 480 k-points): 23 s on 16 vCPUs (AMD EPYC)."]}}